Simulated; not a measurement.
{"formula": "BaSrAl2Ge2", "space_group": "P-3m1", "property": "Bader charges", "method": {"name": "r²SCAN, with Bader's analysis of the density", "program": "our DFT code", "known_error": "In our tests on over 100 crystals, our DFT code's and VASP's mean charges of an element differed by 0.01 e in the median, and by about 0.3 e at most, in perchlorates, where our DFT code's match a calculation with all the electrons."}, "notes": ["A Bader charge is not an oxidation state: in a salt it's usually smaller, and in an alloy it also counts how the atoms share the space.", "Our own script averages the atoms' charges, and gives any maximum of the density on a bond between two like atoms of a non-metal or metalloid to those atoms.", "Electrons between the atoms, as in an electride, count as an atom's unless the density has a maximum there."], "values": {"mean_charges_e": {"Ba": 1.12, "Sr": 1.35, "Al": 1.07, "Ge": -2.3}, "mean_basin_volumes_Å3": {"Ba": 29.9, "Sr": 20.7, "Al": 16.3, "Ge": 39.3}}, "structure": {"cell": {"a": 4.305, "c": 10.084}, "sites": [["Ba", "1a", 0, 0, 0], ["Sr", "1b", 0, 0, 0.5], ["Al", "2d", "1/3", "2/3", 0.2514], ["Ge", "2d", "1/3", "2/3", 0.7286]], "relaxed_in": "r²SCAN", "starting_structure": "a calculated one from the Alexandria database"}, "ground_state": {"method": "r²SCAN", "program": "our DFT code", "energy_above_hull_meV_per_atom": 3, "magnetic_order": "none"}, "run_times": {"this_property": ["Our DFT code, r²SCAN single point with Bader charges (6 atoms, 576 k-points): 13 s on 4 vCPUs (AMD EPYC)."]}}